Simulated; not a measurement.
{"formula": "Ba2ZrSnO6", "space_group": "Fm-3m", "property": "refractive index and optical absorption", "method": {"name": "r²SCAN by independent particles, moved to HSE06's gap, without excitons, local fields, phonons or spin–orbit coupling", "program": "dft", "known_error": "In our tests on 54 crystals with direct gaps over 1.2 eV, it missed the refractive index measured below the gap by 3% on average, while Abbe numbers were about a quarter too high, and absorption near the edge was often only half the measured."}, "notes": ["The remaining notes are on the crystal's structure and ground state.", "The gap in r²SCAN is typically 20 to 30% too narrow, by our tests."], "values": {"refractive_index_at_long_wavelengths": 1.99, "electronic_permittivity": 3.96, "refractive_index_at_589_nm": 2.02, "abbe_number": 43, "onset_of_direct_absorption_at_1_per_μm_eV": 6.3, "onset_above_band_gap_eV": 0.45, "onset_of_direct_absorption_at_10_per_μm_eV": 6.63, "direct_absorption_at_589_nm_per_μm": 0, "efficiency_of_an_ideal_solar_cell_0.5_μm_thick_by_direct_absorption_percent": 0.0}, "structure": {"cell": {"a": 8.332}, "sites": [["Ba", "8c", 0.25, 0.25, 0.25], ["Zr", "4a", 0, 0, 0], ["Sn", "4b", 0.5, 0.5, 0.5], ["O", "24e", 0.2514, 0, 0]], "relaxed_in": "r²SCAN", "starting_structure": "a calculated one from the Materials Project"}, "ground_state": {"method": "r²SCAN", "program": "dft", "energy_above_hull_meV_per_atom": 0, "magnetic_order": "none"}, "notes_on_the_results": {"notes": ["Every transition is moved up by 1.07 eV, which makes the least direct gap 5.90 eV, as in HSE06. The band gap in HSE06 is 5.85 eV, and without phonons nothing is absorbed between the two.", "The transition across r²SCAN's least direct gap, at X, is forbidden or nearly so: its Kane energy 2|p|²/m is under 0.01 eV. The first transition at that point whose mean Kane energy is 1 eV or more lies 0.77 eV higher.", "Direct absorption that is under 1 per μm, but can still matter in a thick piece, begins at the least direct gap of 5.90 eV.", "Up to 13 eV, the mean ε₂, smoothed, has peaks of 8.4 at 7.3 eV, 4.8 at 9.7 eV and 5.4 at 10.6 eV.", "The onsets share the error of HSE06's gap. In our tests on crystals other than halides to which it gave 4 to 6 eV, HSE06 missed 14 measured band gaps by 0.4 eV on average, nearly always too narrow, and 28 edges of absorption by as much, either way."]}, "run_times": {"this_property": ["HSE06 single point (10 atoms, 4×4×4 k-mesh): 8 s on 16 vCPUs (AMD EPYC).", "r²SCAN single point with independent-particle optics, 2 runs (10 atoms, 5×5×5 k-mesh): 16 s (1 k-point for the optics, 35 empty bands) and 5.1 min (47 empty bands) on 4 vCPUs (Intel Xeon).", "Together these used 24 vCPU-minutes."]}}